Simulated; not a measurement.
{"material": "amorphous SiO₂/largely crystalline HfO₂ with an oxide layer of Ho, at 3.6×10¹⁴ cations/cm²", "family": "thinner and thicker dipole layers between amorphous silica and largely crystalline hafnia", "design": {"dopant": "Ho", "codopant": null, "share": 50, "cations": 4}, "added_cations_1e14_per_cm2": {"Ho": 3.63}, "method": "Learned potentials made this structure. NEP89 quenched the two films, and PET-MAD relaxed them, and then, with every mass set to 25 u, melted the middle of the stack at 5000 K, held it at 3200 K for 4.5 ps, cooled it to 1400 K in 9 ps and then to 100 K, and relaxed it. r²SCAN in our DFT code at 500 eV (PAW, Γ point, dipole correction) then relaxed it for up to 12 steps, towards 0.12 eV/Å. Atoms tagged 0 stayed where the potentials put them, and those tagged 2 moved as one body. The undoped stacks' and crystalline oxides' values were calculated beforehand in our DFT code, with the same PAW files. A threshold shift is the vacuum step of a blank, which is the same stack with a layer of HfO₂, less this stack's. The learned potential is poor for open 4f shells, so it melted Y in place of Ho, and only the DFT relaxation tells the two apart. There Ho is trivalent, with its 4f electrons held in the core, so their levels are left out of the gap. The blank's layer has as many cations as this one. What HSE06 adds to the blank is taken from a blank with eight. No cell was tested for whether bonds still join the silica to the hafnia.", "check_against_measurements": "At this dose the method failed its check. With La, Al and Y, mean shifts from the blank were 0.165 V off, where predicting no shift gives 0.166, though the three came out in the measured order. From the stack with no layer, which wasn't the check's zero, they were 0.05 V off. The measured values were interpolated or scaled from other doses, and the other elements and quantities are unchecked at this one. No measured shift was compared for Ho.", "limits": "There is no silicon channel, gate metal or fixed charge, and the layer was put at the interface by hand. The potentials have no explicit long-range electrostatics. PET-MAD's energies favour large dipoles more than r²SCAN's do, so it probably exaggerates differences between layers. The slab's free faces can set its gap. The melt's height is fixed by an assumed volume for each oxide, which the added thickness mostly repeats.", "note": "This is one small glass. Its step scatters from glass to glass by 0.6 to 1.2 V, depending on the layer, so only the mean of many is a prediction. A state's shares are as our DFT code divides it among the atoms, and another division would give other shares.", "caution": "Some of these results are doubtful; see the notes after them.", "zero_of_the_shifts": "The blank only adds HfO₂ to HfO₂, which should shift nothing, yet its vacuum step lies 0.21 ± 0.05 V from that of the stack with no layer, for an unknown cause. So the zero of these shifts is unsure by about that much, and those from the blank were mostly more negative than the measured ones. This layer's mean shift is negative from the blank and positive from the stack with no layer, so the calculation doesn't show which way it moves a threshold.", "threshold_shift_of_all_cells_V": {"mean": -0.063, "standard_error": 0.062, "cells": 128, "mean_from_the_stack_with_no_layer": 0.15}, "r2SCAN": {"vacuum_step_hafnia_less_silica_eV": -1.298, "slab_gap_eV": 3.886, "highest_filled_state_shares": {"O": 0.95, "Si": 0.03, "Hf": 0.0, "Ho": 0.02}, "lowest_empty_state_shares": {"O": 0.49, "Si": 0.01, "Hf": 0.49, "Ho": 0.02}, "threshold_shift_V": 0.075, "largest_force_left_eV_per_angstrom": 0.064, "dopants": {"Ho": {"effective_coordination_number": 4.69, "oxygen_bond_angstrom": 2.218, "share_of_its_oxygens_on_Si": 0.62, "share_of_its_oxygens_on_Hf": 0.44}}, "Si_O_Si_bridges": 42, "oxygens_on_one_Si": 12, "O_O_bonds": 0}, "structure_from_the_learned_potentials": {"cell_angstrom": [10.5, 10.5, 28.0], "elements": "O O Si O Si O Si O O O O Si O Si O O Si O O O O O O Si O O O O Si O O O Si Si Si O O Si O O Si O Si O O Si Si O O Si O Si Si O Si Si O O O O O O O O O O O Si O O Si Si Hf O O Hf O Hf Hf O O O O O O Hf O Hf O O O O O Hf Hf O Hf Hf O O Hf Hf O O Hf Hf Hf O O Hf O Hf O O O O O O Hf Hf O O O Hf O Hf O O O O O O O O O O O O Hf O O O Hf Hf O O O O Ho O Ho O Ho Ho", "tags": "1110001100010010101011111100111101111010010011000101000010111001101101012222221122122222112122221221112112112121112222121212112111211111211211211111111111", "positions_angstrom": [[6.75, 2.528, 10.151], [3.548, 6.356, 9.457], [0.48, 6.222, 10.8], [10.055, 2.446, 8.992], [4.059, 4.326, 6.042], [10.076, 6.903, 7.834], [2.828, 6.749, 12.625], [0.522, 3.873, 16.022], [9.13, 8.247, 5.955], [6.52, 6.773, 7.797], [8.006, 0.011, 5.887], [3.957, 7.864, 10.04], [5.602, 4.932, 5.976], [1.937, 6.441, 5.734], [1.113, 7.353, 9.781], [5.473, 0.71, 6.624], [7.32, 5.224, 12.153], [7.048, 4.171, 8.029], [7.346, 6.87, 12.349], [9.766, 10.467, 7.74], [9.142, 0.331, 10.17], [5.555, 7.937, 9.882], [3.459, 9.264, 9.308], [3.276, 0.417, 9.362], [4.748, 4.099, 9.815], [9.816, 6.948, 11.603], [3.003, 5.303, 5.196], [2.064, 6.485, 7.359], [8.241, 0.049, 11.453], [8.639, 4.396, 12.513], [2.109, 3.892, 9.554], [6.206, 4.5, 13.067], [3.913, 1.186, 6.468], [8.417, 7.677, 11.427], [6.432, 3.984, 9.553], [5.728, 1.996, 12.43], [1.655, 5.906, 11.838], [9.46, 9.825, 6.25], [7.003, 5.132, 10.524], [7.665, 1.368, 8.082], [1.809, 9.397, 5.991], [8.073, 7.869, 9.851], [6.841, 5.403, 6.973], [6.835, 9.361, 8.0], [8.638, 9.118, 12.159], [0.523, 3.41, 9.94], [6.793, 7.977, 8.856], [0.389, 10.054, 5.466], [3.007, 0.001, 5.759], [5.879, 1.373, 10.96], [3.948, 2.685, 5.75], [3.403, 4.774, 9.081], [1.074, 7.456, 8.194], [0.328, 6.162, 5.429], [9.141, 1.09, 8.756], [9.542, 6.713, 6.307], [2.857, 2.166, 12.437], [3.537, 4.511, 7.522], [4.568, 1.065, 10.094], [6.705, 10.481, 10.967], [10.388, 4.909, 10.051], [3.166, 1.264, 7.914], [1.465, 8.93, 7.554], [0.574, 2.633, 11.334], [3.505, 7.829, 11.58], [2.218, 7.992, 5.229], [0.937, 0.268, 12.599], [9.825, 2.869, 15.752], [8.254, 5.712, 6.194], [1.999, 0.786, 10.248], [6.946, 0.243, 7.13], [1.625, 1.424, 11.744], [9.806, 8.848, 22.367], [2.802, 2.351, 20.798], [8.051, 4.755, 22.794], [8.054, 0.94, 21.278], [9.8, 2.353, 20.795], [4.553, 0.94, 21.282], [4.537, 5.604, 17.237], [1.145, 9.644, 15.693], [2.802, 7.598, 20.782], [1.054, 9.992, 22.799], [8.079, 1.23, 19.08], [8.057, 9.997, 22.799], [9.804, 5.071, 20.979], [6.304, 8.849, 22.371], [6.302, 10.325, 20.989], [1.055, 6.186, 21.262], [2.267, 7.673, 13.832], [9.834, 1.633, 16.954], [4.55, 9.996, 22.804], [4.571, 7.134, 15.895], [9.809, 7.599, 20.779], [2.804, 3.604, 22.38], [6.303, 3.607, 22.375], [8.051, 2.311, 22.751], [2.886, 2.713, 18.672], [9.802, 3.605, 22.377], [9.805, 10.325, 20.983], [9.967, 6.31, 17.078], [8.064, 5.41, 17.141], [6.325, 2.853, 18.668], [4.555, 2.309, 22.755], [3.025, 4.311, 17.116], [7.885, 0.116, 17.213], [1.054, 0.94, 21.277], [9.797, 2.561, 18.826], [0.99, 3.745, 18.725], [1.054, 7.55, 22.737], [9.813, 7.655, 18.648], [1.054, 4.749, 22.795], [1.18, 5.209, 17.306], [3.8, 5.616, 13.138], [6.234, 9.502, 17.336], [6.304, 5.072, 20.974], [8.056, 7.556, 22.733], [6.299, 2.351, 20.794], [2.805, 5.069, 20.981], [2.664, 7.777, 18.764], [8.054, 6.189, 21.26], [4.566, 3.73, 19.011], [4.555, 4.753, 22.795], [8.242, 3.779, 18.613], [2.803, 8.847, 22.369], [1.022, 8.959, 18.915], [1.161, 10.424, 17.546], [1.049, 2.306, 22.752], [3.124, 9.369, 17.608], [0.982, 1.223, 19.154], [9.821, 2.037, 14.42], [6.306, 7.602, 20.781], [4.54, 1.161, 19.073], [7.361, 6.816, 16.07], [2.736, 1.362, 17.148], [2.285, 6.923, 16.923], [8.441, 3.735, 15.796], [4.557, 7.555, 22.733], [8.012, 10.074, 15.312], [4.615, 0.304, 17.158], [2.804, 10.323, 20.986], [9.4, 9.421, 17.755], [4.314, 6.555, 18.956], [4.554, 6.188, 21.26], [2.902, 8.418, 15.508], [4.388, 9.797, 15.336], [6.25, 1.628, 17.035], [6.195, 4.542, 17.278], [8.46, 1.028, 12.665], [6.331, 8.449, 15.326], [1.075, 6.413, 19.134], [10.0, 10.405, 14.029], [8.207, 6.492, 18.998], [4.241, 3.721, 12.294], [7.716, 2.834, 13.602]]}, "structure_after_r2SCAN": {"cell_angstrom": [10.5, 10.5, 28.0], "elements": "O O Si O Si O Si O O O O Si O Si O O Si O O O O O O Si O O O O Si O O O Si Si Si O O Si O O Si O Si O O Si Si O O Si O Si Si O Si Si O O O O O O O O O O O Si O O Si Si Hf O O Hf O Hf Hf O O O O O O Hf O Hf O O O O O Hf Hf O Hf Hf O O Hf Hf O O Hf Hf Hf O O Hf O Hf O O O O O O Hf Hf O O O Hf O Hf O O O O O O O O O O O O Hf O O O Hf Hf O O O O Ho O Ho O Ho Ho", "tags": "1110001100010010101011111100111101111010010011000101000010111001101101012222221122122222112122221221112112112121112222121212112111211111211211211111111111", "positions_angstrom": [[6.726, 2.539, 10.16], [3.537, 6.367, 9.465], [0.48, 6.253, 10.813], [10.055, 2.446, 8.992], [4.059, 4.326, 6.042], [10.076, 6.903, 7.834], [2.816, 6.784, 12.673], [0.403, 4.105, 15.976], [9.13, 8.247, 5.955], [6.52, 6.773, 7.797], [8.006, 0.011, 5.887], [3.959, 7.871, 10.055], [5.602, 4.932, 5.976], [1.937, 6.441, 5.734], [1.118, 7.364, 9.781], [5.473, 0.71, 6.624], [7.306, 5.256, 12.11], [7.048, 4.171, 8.029], [7.342, 6.891, 12.307], [9.766, 10.467, 7.74], [9.116, 0.343, 10.173], [5.554, 7.937, 9.881], [3.453, 9.276, 9.337], [3.256, 0.429, 9.375], [4.745, 4.122, 9.818], [9.818, 6.995, 11.604], [3.003, 5.303, 5.196], [2.064, 6.485, 7.359], [8.214, 0.087, 11.459], [8.602, 4.415, 12.513], [2.107, 3.908, 9.562], [6.159, 4.538, 12.984], [3.913, 1.186, 6.468], [8.418, 7.72, 11.426], [6.425, 3.992, 9.548], [5.682, 2.036, 12.441], [1.645, 5.955, 11.867], [9.46, 9.825, 6.25], [7.023, 5.152, 10.482], [7.665, 1.368, 8.082], [1.809, 9.397, 5.991], [8.079, 7.899, 9.846], [6.841, 5.403, 6.973], [6.835, 9.361, 8.0], [8.611, 9.162, 12.167], [0.511, 3.431, 9.941], [6.793, 7.977, 8.856], [0.389, 10.054, 5.466], [3.007, 0.001, 5.759], [5.842, 1.401, 10.977], [3.948, 2.685, 5.75], [3.397, 4.788, 9.078], [1.074, 7.456, 8.194], [0.328, 6.162, 5.429], [9.141, 1.09, 8.756], [9.542, 6.713, 6.307], [2.852, 2.184, 12.419], [3.537, 4.511, 7.522], [4.538, 1.096, 10.105], [6.67, 10.51, 10.998], [10.39, 4.934, 10.067], [3.166, 1.264, 7.914], [1.465, 8.93, 7.554], [0.564, 2.664, 11.337], [3.545, 7.816, 11.61], [2.218, 7.992, 5.229], [0.877, 0.346, 12.651], [9.705, 3.089, 15.735], [8.254, 5.712, 6.194], [1.974, 0.782, 10.265], [6.946, 0.243, 7.13], [1.602, 1.449, 11.753], [9.638, 9.117, 22.369], [2.635, 2.619, 20.8], [7.884, 5.023, 22.796], [7.887, 1.209, 21.28], [9.633, 2.622, 20.797], [4.386, 1.209, 21.284], [4.41, 5.861, 17.255], [0.993, 9.862, 15.712], [2.635, 7.867, 20.784], [0.886, 10.261, 22.801], [7.915, 1.491, 19.082], [7.89, 10.266, 22.801], [9.637, 5.34, 20.981], [6.137, 9.118, 22.373], [6.135, 10.594, 20.991], [0.888, 6.455, 21.264], [2.264, 7.765, 13.847], [9.7, 1.881, 16.963], [4.383, 10.265, 22.806], [4.426, 7.408, 15.938], [9.642, 7.868, 20.781], [2.637, 3.873, 22.382], [6.136, 3.876, 22.377], [7.884, 2.58, 22.753], [2.732, 2.985, 18.677], [9.635, 3.874, 22.379], [9.638, 10.594, 20.985], [9.805, 6.534, 17.074], [7.91, 5.64, 17.126], [6.168, 3.104, 18.677], [4.388, 2.578, 22.757], [2.884, 4.582, 17.14], [7.736, 0.384, 17.22], [0.887, 1.208, 21.279], [9.636, 2.819, 18.828], [0.815, 4.003, 18.696], [0.886, 7.819, 22.739], [9.648, 7.885, 18.648], [0.887, 5.017, 22.797], [1.028, 5.451, 17.271], [3.731, 5.617, 13.225], [6.087, 9.766, 17.35], [6.136, 5.341, 20.976], [7.889, 7.825, 22.735], [6.132, 2.62, 20.796], [2.638, 5.338, 20.983], [2.495, 8.02, 18.763], [7.887, 6.458, 21.262], [4.412, 3.987, 19.03], [4.388, 5.022, 22.797], [8.089, 4.034, 18.619], [2.636, 9.116, 22.371], [0.855, 9.209, 18.89], [1.048, 10.687, 17.554], [0.882, 2.574, 22.754], [2.991, 9.628, 17.636], [0.832, 1.478, 19.156], [9.714, 2.196, 14.434], [6.138, 7.87, 20.783], [4.378, 1.42, 19.076], [7.155, 7.047, 16.097], [2.594, 1.628, 17.146], [2.107, 7.191, 16.909], [8.312, 3.938, 15.77], [4.39, 7.824, 22.735], [7.864, 10.33, 15.324], [4.464, 0.565, 17.16], [2.636, 10.592, 20.988], [9.176, 9.635, 17.784], [4.154, 6.811, 18.962], [4.387, 6.456, 21.262], [2.763, 8.645, 15.505], [4.242, 10.043, 15.356], [6.087, 1.881, 17.037], [6.043, 4.766, 17.291], [8.416, 1.101, 12.648], [6.176, 8.731, 15.391], [0.921, 6.66, 19.129], [9.906, 10.577, 14.068], [8.042, 6.737, 18.986], [4.193, 3.772, 12.28], [7.636, 2.892, 13.585]]}, "notes_on_the_results": {"known_limit": "Where our DFT code holds a lanthanide's 4f shell in the core, it uses pslibrary's PAW files with an added f projector. That projector was set by agreement with VASP, so a repeat in VASP isn't wholly independent. "}, "run_times": ["melt and quench of 2 cells with the learned potential PET-MAD, 64 runs (154 atoms): 1,901 to 5,498 s each on 4 vCPUs (AMD EPYC, Intel Xeon).", "r²SCAN relaxation in our DFT code, 128 runs (154 atoms): 103 to 530 s each on 16 vCPUs (AMD EPYC, Intel Xeon).", "HSE06 single point in our DFT code, 4 runs (154 atoms): 610 to 1,066 s each on 16 vCPUs (AMD EPYC, Intel Xeon)."]}